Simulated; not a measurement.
{"formula": "Ca5Ge3O11", "space_group": "P-1", "property": "core-level shift in X-ray photoemission", "of": {"line": "Ge 3d", "reference": "germanium, in space group 227"}, "method": {"name": "r²SCAN without spin–orbit coupling, with a core electron taken out of one atom in a supercell of 76 atoms, and the valence electrons relaxed (ΔSCF). Our own script subtracts the reference crystal's result", "program": "VASP 6.6.1, with our DFT code and pydefect 0.10.1 for a charged supercell's images", "known_error": "In our tests on 16 lines of oxides with a gap, 11 shifts were 0.4 to 1.5 eV above the measured ones, by 1.1 on average, and the others, which were Ti's and those of the narrow-gap Bi₂O₂Se, were up to 0.8 below them."}, "notes": ["The hole leaves the supercell charged. The screening part includes a correction of +0.63 eV for its periodic images, with the electrons' permittivity of 3.1 to 3.2 that our DFT code gives in r²SCAN.", "Where Ge is bonded to oxygen or fluorine, as here, its line is less sure than usual. In our tests on oxides, a second code's shifts differed from VASP's by 0.3 to 0.5 eV.", "Counted from the valence band's top, as the known error's measurements of such crystals are too, a shift tells as much of that top as of the atom's charge. Counted from the Fermi level, as most spectra are, the line would lie higher by up to that top's real distance from the conduction band. The top is r²SCAN's, whose error differs between kinds of state, so a small shift between two crystals with unlike tops may be the functional's.", "The reference is counted from its valence band's top, so the shift is higher than it would be from its Fermi level, by up to its gap. The reference's hole is corrected for its periodic images, and that is subtracted with it.", "The sites of Ge are numbered as the structure lists them, and a value without a site is the mean over its atoms.", "A positive shift is a higher binding energy than the reference's. The initial-state part is from the level's depth in the ground state, and the screening part is positive where the hole is screened less well than in the reference. Satellites, vibrations and surfaces are left out.", "The level's depth is from the crystal's own cell, and the screening part from two runs of the supercell with the same settings, with the hole and without. There the hole's atom is a species of its own, and the others may have softer PAW files.", "The reference was calculated at its measured structure.", "The remaining notes are on the crystal's structure and ground state.", "The gap in r²SCAN is typically 20 to 30% too narrow, by our tests."], "structure": {"cell": {"a": 6.96, "b": 6.981, "c": 11.019, "alpha": 85.45, "beta": 84.47, "gamma": 77.53}, "sites": [["Ca", "2i", 0.0032, 0.0325, 0.2431], ["Ca", "2i", 0.0747, 0.4506, 0.7536], ["Ca", "2i", 0.2887, 0.7009, 0.0044], ["Ca", "2i", 0.318, 0.6743, 0.4931], ["Ca", "2i", 0.4596, 0.0947, 0.7681], ["Ge", "2i", 0.1939, 0.1828, 0.4636], ["Ge", "2i", 0.2059, 0.2142, 0.0159], ["Ge", "2i", 0.4542, 0.4263, 0.2675], ["O", "2i", 0.0107, 0.6859, 0.8946], ["O", "2i", 0.0251, 0.7118, 0.6051], ["O", "2i", 0.1319, 0.1533, 0.8766], ["O", "2i", 0.1645, 0.1579, 0.621], ["O", "2i", 0.248, 0.5779, 0.2117], ["O", "2i", 0.2834, 0.9664, 0.3873], ["O", "2i", 0.2924, 0.9941, 0.1025], ["O", "2i", 0.3658, 0.3414, 0.4237], ["O", "2i", 0.3742, 0.3612, 0.9633], ["O", "2i", 0.3991, 0.7788, 0.7956], ["O", "2i", 0.4085, 0.4274, 0.6696]], "relaxed_in": "r²SCAN", "starting_structure": "a measured one from the Crystallography Open Database"}, "values": {"binding_energy_from_the_valence_band_top_eV": 28.37, "binding_energy_shift_eV": -0.99, "initial_state_part_eV": -2.29, "screening_part_eV": 1.3, "binding_energy_from_the_valence_band_top_by_site_eV": {"Ge1": 28.67, "Ge2": 27.91, "Ge3": 28.54}, "binding_energy_shift_by_site_eV": {"Ge1": -0.69, "Ge2": -1.45, "Ge3": -0.82}, "initial_state_part_by_site_eV": {"Ge1": -2.0, "Ge2": -2.74, "Ge3": -2.12}, "screening_part_by_site_eV": {"Ge1": 1.31, "Ge2": 1.28, "Ge3": 1.3}, "counted_from": "the valence band's top", "reference_counted_from": "the valence band's top"}, "ground_state": {"method": "r²SCAN", "program": "our DFT code", "energy_above_hull_meV_per_atom": 10, "magnetic_order": "none"}, "run_times": {"this_property": ["Our DFT code, r²SCAN DFPT permittivity and Born charges with their ground state (38 atoms, 18 k-points, further k-points of its own for the field's response): 39 s on 16 vCPUs (AMD EPYC).", "Our DFT code, r²SCAN DFPT permittivity and Born charges with their ground state (2 atoms, 9×9×9 k-mesh, further k-points of its own for the field's response): 6 s on 4 vCPUs (AMD EPYC).", "pydefect, image-charge correction, 2 runs: 2 to 3 s each on 4 vCPUs.", "Its runs, timed or not, include those on its reference."]}}